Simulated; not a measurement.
{"material": "amorphous Zn₇₉In₂₁ oxide", "family": "amorphous oxide semiconductors", "design": {"base": "Zn", "second": "In", "second_percent": 21, "third": null, "third_percent": 0, "fourth": null, "fourth_percent": 0}, "nominal_atomic_percent": {"In": 9.98, "O": 52.49, "Zn": 37.53}, "method": "One cell of this glass, which learned potentials quenched from the melt and DFT then relaxed. One cell's values scatter about the glass's. Springs kept the hot anions from pairing. So fast a quench leaves more disorder than a real glass has, and the composition may really crystallise or unmix. VASP then calculated the cells in r²SCAN+rVV10 at one k-point, without spin. A cell counts as relaxed if no force is over 0.15 eV/Å. A learned potential proposes how the ions follow a strain or a field, and directions in which it slides are pinned. That can leave one cell's modulus a fifth too high. The moduli are Voigt's averages, an upper bound. Neighbours are counted within 1.32 times the cation's usual distance to its three nearest anions, and their means are over the cations. The mean bond length averages each kind of bond's median. The formation energy is from the elements' crystals and molecules, whose runs had their own cutoff and k-meshes, with no correction. The electrons' responses are plain r²SCAN's. ε∞ is from our DFT code, by perturbation theory on a 3×3×3 mesh, with the cells as VASP had relaxed them. The ions' part of κ is VASP's, with Born charges from a finite field at one k-point. The spectrum is VASP's, of independent electrons on a 3×3×3 mesh, with the empty bands raised by HSE06's shift. Tauc's line is fitted where α is 30,000 to 200,000 per cm, and no gap is given where it ends well below the cells' lowest transitions. The index is at 633 nm, from our DFT code's ε∞, with that spectrum's dispersion.", "check_against_measurements": {"summary": "Against measurements on dense films and bulk glasses of oxides and oxynitrides, this method's mean error, and its root-mean-square error in a change, were: density 1% low and 5% (45 cases); Young's modulus 18% low and 21% (29 cases); index 1% high and 3% (34 cases); dielectric constant κ 3% low and 37% (76 cases); Tauc gap 13% low and 23% (31 cases, and 1 with no value). Over amorphous materials of all sorts, they were 1% high and 2% for 50 bond lengths, and 1% high and 13% for 53 coordination numbers. No formation energy or thermal conductivity was compared. Those cases had ε∞ from VASP's finite field at one k-point, so the index and κ with our DFT code's ε∞ haven't been compared with measurements.", "properties": {"density": {"bar": "met", "least_change_taken_as_resolved": "12%"}, "Young's modulus": {"bar": "missed, with an error in a change of 21% (23% among films), against a bar of 11% and 64% for predicting no change", "least_change_taken_as_resolved": "26%"}, "refractive index": {"bar": "missed, with an error in a change of 4.1% among films, against a bar of 3.5% and 19% for predicting no change", "least_change_taken_as_resolved": "7%"}, "dielectric constant κ": {"bar": "missed, with an error in a change of 37% (45% among films), against a bar of 15% and 90% for predicting no change", "least_change_taken_as_resolved": "57%"}, "mean bond length": {"bar": "missed, with an error in a change of 2.7% among films, against a bar of 2% and 22% for predicting no change", "least_change_taken_as_resolved": "4%"}, "mean coordination number": {"bar": "missed, with an error in a change of 13% (15% among films), against a bar of 10% and 69% for predicting no change", "least_change_taken_as_resolved": "17%"}}}, "atoms_in_the_cell": {"In": 10, "O": 53, "Zn": 38}, "density_g_per_cm3": 5.983, "youngs_modulus_gpa": 103.853, "mean_coordination": 4.458, "mean_bond_length_angstrom": 2.025, "formation_energy_ev_per_atom": -1.589, "static_dielectric_constant": 12.61, "refractive_index": 2.235, "bulk_modulus_gpa": 115.903, "shear_modulus_gpa": 38.445, "electronic_dielectric_constant": 4.535, "hse06_gap_between_levels_at_gamma_ev": 2.027, "failures": [], "structure_from_the_learned_potential": {"cubic_cell_side_angstrom": 10.763, "positions_angstrom": {"In": [[0.395, 2.347, 0.447], [1.541, 7.288, 4.994], [4.733, 1.605, 10.293], [0.809, 10.412, 3.084], [7.187, 9.873, 10.038], [6.518, 3.596, 4.736], [8.36, 2.97, 9.835], [1.282, 2.547, 5.323], [4.8, 7.773, 10.379], [2.021, 9.94, 0.03]], "O": [[7.315, 8.508, 4.702], [0.289, 1.064, 6.628], [9.273, 9.582, 7.143], [1.821, 6.652, 2.98], [1.648, 6.562, 6.942], [4.534, 3.664, 10.079], [9.677, 0.02, 4.041], [4.637, 10.145, 4.347], [10.59, 3.968, 6.714], [0.487, 0.27, 1.054], [0.638, 1.445, 9.284], [1.154, 9.248, 8.858], [4.618, 1.79, 1.807], [3.316, 0.296, 9.596], [10.332, 3.907, 9.77], [2.19, 1.091, 3.975], [10.047, 7.135, 0.353], [7.097, 4.558, 9.158], [5.063, 7.857, 2.503], [10.344, 8.736, 2.58], [5.318, 9.779, 0.2], [1.282, 9.33, 5.004], [6.843, 1.403, 10.55], [9.615, 6.656, 8.441], [2.633, 9.717, 2.128], [9.136, 2.522, 0.978], [6.406, 10.128, 7.992], [10.14, 2.815, 4.422], [2.448, 4.028, 4.247], [5.065, 4.684, 3.598], [6.884, 7.143, 6.96], [10.161, 6.623, 5.147], [5.342, 2.058, 8.068], [4.113, 8.05, 8.372], [9.236, 9.907, 9.826], [1.937, 5.587, 9.386], [7.29, 5.452, 1.374], [10.242, 5.064, 2.608], [6.961, 0.142, 2.962], [7.494, 1.721, 5.575], [7.96, 4.918, 5.234], [3.907, 7.225, 5.234], [4.512, 5.938, 0.634], [4.483, 5.057, 6.957], [8.593, 1.875, 8.097], [7.895, 8.913, 1.376], [7.471, 2.924, 2.988], [4.847, 2.283, 4.931], [2.728, 7.97, 0.078], [2.372, 3.054, 7.154], [6.885, 7.584, 9.9], [3.312, 0.189, 6.931], [1.929, 3.583, 1.177]], "Zn": [[3.823, 5.27, 4.996], [10.745, 5.78, 9.935], [5.609, 6.006, 2.354], [9.793, 4.736, 4.527], [8.742, 1.63, 3.717], [0.611, 3.112, 8.263], [6.735, 1.645, 1.727], [7.471, 9.013, 6.741], [6.047, 0.678, 4.612], [8.486, 9.369, 3.322], [10.681, 6.91, 2.211], [4.933, 6.997, 6.966], [1.424, 4.66, 2.693], [4.426, 9.991, 8.188], [2.586, 4.949, 7.603], [9.842, 9.325, 0.792], [6.077, 9.457, 1.985], [10.518, 5.875, 6.954], [8.075, 6.808, 5.327], [2.187, 7.533, 8.767], [8.654, 4.15, 1.983], [5.399, 3.976, 8.254], [5.999, 4.799, 0.03], [1.751, 0.363, 8.06], [9.334, 2.467, 6.327], [9.858, 0.431, 8.445], [3.815, 0.311, 2.736], [6.906, 1.181, 7.409], [2.909, 10.341, 5.206], [3.089, 7.785, 2.043], [3.009, 4.731, 0.008], [7.679, 6.365, 8.542], [10.411, 10.185, 5.758], [5.32, 8.304, 4.415], [3.879, 2.99, 3.237], [10.099, 8.509, 8.614], [8.095, 7.084, 0.645], [3.979, 2.042, 6.687]]}}, "structure_relaxed_by_dft": {"cubic_cell_side_angstrom": 10.754, "positions_angstrom": {"In": [[0.398, 2.346, 0.453], [1.538, 7.278, 4.998], [4.728, 1.587, 10.283], [0.811, 10.405, 3.085], [7.181, 9.865, 10.026], [6.505, 3.598, 4.733], [8.356, 2.958, 9.834], [1.282, 2.538, 5.32], [4.786, 7.777, 10.387], [2.01, 9.926, 0.031]], "O": [[7.306, 8.504, 4.685], [0.3, 1.056, 6.632], [9.263, 9.56, 7.133], [1.82, 6.641, 2.992], [1.642, 6.549, 6.94], [4.525, 3.648, 10.07], [9.675, 0.03, 4.036], [4.644, 10.133, 4.35], [10.572, 3.958, 6.709], [0.476, 0.264, 1.056], [0.642, 1.444, 9.292], [1.149, 9.244, 8.845], [4.609, 1.795, 1.803], [3.301, 0.288, 9.587], [10.318, 3.899, 9.775], [2.193, 1.088, 3.98], [10.052, 7.143, 0.345], [7.098, 4.541, 9.143], [5.062, 7.859, 2.482], [10.336, 8.737, 2.577], [5.308, 9.788, 0.193], [1.277, 9.314, 4.989], [6.842, 1.408, 10.534], [9.595, 6.645, 8.438], [2.635, 9.716, 2.133], [9.131, 2.506, 0.995], [6.405, 10.111, 7.983], [10.152, 2.811, 4.398], [2.434, 4.028, 4.254], [5.059, 4.693, 3.595], [6.878, 7.129, 6.94], [10.152, 6.619, 5.146], [5.332, 2.034, 8.067], [4.11, 8.035, 8.377], [9.223, 9.912, 9.808], [1.932, 5.564, 9.376], [7.288, 5.449, 1.361], [10.228, 5.073, 2.602], [6.962, 0.155, 2.959], [7.489, 1.732, 5.578], [7.955, 4.91, 5.22], [3.891, 7.224, 5.235], [4.509, 5.932, 0.628], [4.489, 5.047, 6.95], [8.594, 1.874, 8.093], [7.882, 8.914, 1.363], [7.457, 2.933, 2.987], [4.84, 2.288, 4.913], [2.709, 7.956, 0.083], [2.37, 3.048, 7.143], [6.867, 7.587, 9.887], [3.317, 0.182, 6.92], [1.939, 3.563, 1.201]], "Zn": [[3.814, 5.265, 4.993], [10.733, 5.772, 9.93], [5.61, 6.006, 2.347], [9.797, 4.729, 4.528], [8.745, 1.636, 3.685], [0.611, 3.108, 8.263], [6.725, 1.659, 1.719], [7.46, 9.003, 6.723], [6.049, 0.683, 4.609], [8.479, 9.369, 3.31], [10.674, 6.915, 2.21], [4.932, 6.993, 6.965], [1.408, 4.654, 2.701], [4.426, 9.976, 8.177], [2.591, 4.937, 7.599], [9.83, 9.348, 0.791], [6.068, 9.466, 1.988], [10.498, 5.862, 6.959], [8.079, 6.806, 5.316], [2.178, 7.521, 8.754], [8.649, 4.151, 1.983], [5.396, 3.952, 8.243], [5.99, 4.782, 0.026], [1.763, 0.376, 8.058], [9.306, 2.473, 6.312], [9.866, 0.427, 8.422], [3.812, 0.326, 2.754], [6.908, 1.177, 7.408], [2.913, 10.304, 5.205], [3.079, 7.778, 2.053], [3.006, 4.726, 0.024], [7.658, 6.356, 8.533], [10.402, 10.17, 5.752], [5.312, 8.287, 4.403], [3.861, 3.007, 3.214], [10.084, 8.494, 8.618], [8.097, 7.081, 0.631], [3.982, 2.031, 6.671]]}}, "run_times": ["r²SCAN response to a field in our DFT code, 4 runs (99 to 101 atoms): 28 to 33 s each on one H100."]}